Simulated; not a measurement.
{"formula": "Sr2Cu3Zn", "space_group": "Fmmm", "property": "plasma frequency and Fermi velocity", "method": {"name": "r²SCAN", "program": "The DFT code and BoltzTraP2 26.3.1", "known_error": "In our tests on 28 metals, its plasma frequencies missed the measured ones by 13% in the median and were mostly too high, most of all in the magnets Fe and FeSn, at 1.7 and 2.6 times the measured."}, "notes": ["BoltzTraP2 interpolated the bands from 13328 irreducible k-points. The sums over the Fermi surface are at 300 K, without spin–orbit coupling. The plasma frequency is Drude's, unscreened. All electrons are taken to have one mean free path λ, which isn't calculated. Correlations that make electrons heavier are left out."], "structure": {"cell": {"a": 8.665, "b": 8.567, "c": 14.786}, "sites": [["Sr", "8f", 0.25, 0.25, 0.25], ["Sr", "8g", 0.2472, 0, 0], ["Cu", "8i", 0, 0, 0.1651], ["Cu", "16m", 0, 0.2479, 0.0827], ["Zn", "8i", 0, 0, 0.3335]], "relaxed_in": "r²SCAN", "starting_structure": "a calculated one from the Alexandria database"}, "values": {"plasma_frequency_eV": 4.89, "rms_fermi_velocity_1e5_m_per_s": 6.38, "resistivity_times_mean_free_path_1e-16_ohm_m2": 14.4, "lowest_plasma_frequency_eV": 3.93, "highest_plasma_frequency_eV": 5.51, "resistivity_times_mean_free_path_along_best_axis_1e-16_ohm_m2": 11.6, "resistivity_times_mean_free_path_along_worst_axis_1e-16_ohm_m2": 21.5}, "ground_state": {"method": "r²SCAN", "program": "dft", "energy_above_hull_meV_per_atom": 52, "magnetic_order": "none"}, "notes_on_the_results": {"notes": ["The plasma frequency is 5.51 eV along c, 5.09 along b and 3.93 along a, with a root mean square of 4.89. On their own k-mesh, these sums have 0.51 states per eV and atom at the Fermi level.", "The resistivity times λ is 11.6 × 10⁻¹⁶ Ω m² along c, 13.1 along b and 21.5 along a, with a harmonic mean of 14.4."]}, "run_times": {"this_property": ["r²SCAN single point with band energies, 34 runs (12 atoms, 192 k-points): from 8 s (bands at 54 k-points) to 2.8 min (bands at 952 k-points) on 16 vCPUs, summing to 29 min.", "BoltzTraP2, band interpolation and Boltzmann transport, 5 runs (12 atoms, 6 bands): from 4 s (54 irreducible k-points) to 31 s (2,293 irreducible k-points) on 4 vCPUs (AMD EPYC), summing to 57 s.", "BoltzTraP2, band interpolation and Boltzmann transport, 2 runs (12 atoms, 6 bands): 2.4 min (6,647 irreducible k-points) and 14 min (13,328 irreducible k-points) on 32 vCPUs.", "Together these used 16 vCPU-hours."]}}